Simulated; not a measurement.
{"series": "The ions of Ti(NEt2)ₙ, in the gas", "what_changes": "the number of NEt2 ligands, n", "about": "These values are gathered from the members' own records, and the series may have further members that aren't given here. A pair of members is compared in the methods that have both. The methods disagree on it if two put it in opposite orders, each by more than any stated margin, and it's otherwise too close to tell if one is within that margin. Signs are counted likewise. A percentage is null where the mean size is within the margin. Agreement between methods doesn't show that they're right.", "quantities": [{"quantity": "the vertical ionisation energy, in eV", "methods_and_checks": ["Single points in PySCF, in a triple-zeta basis with diffuse functions (quadruple zeta for CCSD(T)), on ωB97X-D3(BJ) structures, with a shared spin–orbit shift and, unless the value is vertical, zero-point energy. A member may never have been made. The check that follows covers only the members that are marked as within it. On 24 measured vertical ionisation energies of transition metals' compounds (d⁰ and d¹⁰ halides and oxides, metallocenes and two carbonyls), ωB97M-V is off by a mean of 0.22 eV (2.3%), which passes the limit of 5% that was set beforehand, as do its trends."], "members": [{"member": "Ti(NEt2)", "note": "The lowest state of Ti(NEt2)⁺ at the neutral's structure differs from the neutral's by more than one electron's orbital, so a spectrum's first strong band may be another's. The doublet of Ti(NEt2) lies too close to its quartet to be sure of its spin. Its own record has more doubts.", "ωB97M-V": 5.63, "PBE0-D3(BJ)": 5.76, "r²SCAN-D4": 5.84, "B2GP-PLYP-D3(BJ)": 5.67, "CCSD(T)": 5.77}, {"member": "Ti(NEt2)2", "ωB97M-V": 5.64, "PBE0-D3(BJ)": 5.63, "r²SCAN-D4": 5.67, "B2GP-PLYP-D3(BJ)": 5.55}, {"member": "Ti(NEt2)4", "ωB97M-V": 7.18, "PBE0-D3(BJ)": 6.78, "r²SCAN-D4": 6.49, "B2GP-PLYP-D3(BJ)": 7.07}], "agreement": {"margin": 0.05, "all methods": {"on_each_member's_sign": {"agree": 3, "disagree": 0}, "on_each_pair's_order": {"agree": 2, "disagree": 0, "too_close_to_tell": 1}}, "PBE0-D3(BJ) against ωB97M-V": {"on_each_member's_sign": {"agree": 3, "disagree": 0}, "on_each_pair's_order": {"agree": 2, "disagree": 0, "too_close_to_tell": 1}, "mean_difference": -0.0933, "mean_absolute_difference_as_percent_of_the_mean_size": 2.9, "mean_absolute_difference_in_changes_between_members_as_percent_of_their_mean_size": 34.2}, "r²SCAN-D4 against ωB97M-V": {"on_each_member's_sign": {"agree": 3, "disagree": 0}, "on_each_pair's_order": {"agree": 2, "disagree": 0, "too_close_to_tell": 1}, "mean_difference": -0.15, "mean_absolute_difference_as_percent_of_the_mean_size": 5.0, "mean_absolute_difference_in_changes_between_members_as_percent_of_their_mean_size": 58.1}, "B2GP-PLYP-D3(BJ) against ωB97M-V": {"on_each_member's_sign": {"agree": 3, "disagree": 0}, "on_each_pair's_order": {"agree": 2, "disagree": 0, "too_close_to_tell": 1}, "mean_difference": -0.0533, "mean_absolute_difference_as_percent_of_the_mean_size": 1.3, "mean_absolute_difference_in_changes_between_members_as_percent_of_their_mean_size": 9.7}}}, {"quantity": "the adiabatic ionisation energy, in eV", "methods_and_checks": ["Single points in PySCF, in a triple-zeta basis with diffuse functions (quadruple zeta for CCSD(T)), on ωB97X-D3(BJ) structures, with a shared spin–orbit shift and, unless the value is vertical, zero-point energy. A member may never have been made. Each ion has the lowest form that any start reached. Other isomers weren't searched for, and may lie lower. The check that follows covers only the members that are marked as within it. On 23 measured adiabatic ionisation energies of transition metals' compounds (small oxides, carbonyls, Cp compounds and three monofluorides), ωB97M-V is off by a mean of 0.22 eV (2.9%), which passes the limit of 5% that was set beforehand, as do its trends."], "members": [{"member": "Ti(NEt2)", "note": "Ti(NEt2)⁺ has 2 new Ti–C contacts at a bonding distance (2.61 Å). So this value isn't comparable with an intact ion's. The doublet of Ti(NEt2) lies too close to its quartet to be sure of its spin. In B2GP-PLYP-D3(BJ), Ti(NEt2) slid away from the electronic state that it started in.", "ωB97M-V": 5.46, "PBE0-D3(BJ)": 5.54, "r²SCAN-D4": 5.6, "B2GP-PLYP-D3(BJ)": 5.49, "CCSD(T)": 5.53}, {"member": "Ti(NEt2)2", "note": "Ti(NEt2)2⁺ has 2 new Ti–C contacts at a bonding distance (2.51, 2.54 Å). So this value isn't comparable with an intact ion's.", "ωB97M-V": 5.14, "PBE0-D3(BJ)": 5.16, "r²SCAN-D4": 5.17, "B2GP-PLYP-D3(BJ)": 5.08}, {"member": "Ti(NEt2)4", "ωB97M-V": 6.64, "PBE0-D3(BJ)": 6.46, "r²SCAN-D4": 6.35, "B2GP-PLYP-D3(BJ)": 6.55}], "agreement": {"margin": 0.05, "all methods": {"on_each_member's_sign": {"agree": 3, "disagree": 0}, "on_each_pair's_order": {"agree": 3, "disagree": 0}}, "PBE0-D3(BJ) against ωB97M-V": {"on_each_member's_sign": {"agree": 3, "disagree": 0}, "on_each_pair's_order": {"agree": 3, "disagree": 0}, "mean_difference": -0.0267, "mean_absolute_difference_as_percent_of_the_mean_size": 1.6, "mean_absolute_difference_in_changes_between_members_as_percent_of_their_mean_size": 17.3}, "r²SCAN-D4 against ωB97M-V": {"on_each_member's_sign": {"agree": 3, "disagree": 0}, "on_each_pair's_order": {"agree": 3, "disagree": 0}, "mean_difference": -0.04, "mean_absolute_difference_as_percent_of_the_mean_size": 2.7, "mean_absolute_difference_in_changes_between_members_as_percent_of_their_mean_size": 28.7}, "B2GP-PLYP-D3(BJ) against ωB97M-V": {"on_each_member's_sign": {"agree": 3, "disagree": 0}, "on_each_pair's_order": {"agree": 3, "disagree": 0}, "mean_difference": -0.04, "mean_absolute_difference_as_percent_of_the_mean_size": 1.0, "mean_absolute_difference_in_changes_between_members_as_percent_of_their_mean_size": 8.0}}}, {"quantity": "the adiabatic electron affinity, in eV", "methods_and_checks": ["Single points in PySCF, in a triple-zeta basis with diffuse functions (quadruple zeta for CCSD(T)), on ωB97X-D3(BJ) structures, with a shared spin–orbit shift and, unless the value is vertical, zero-point energy. A member may never have been made. Each ion has the lowest form that any start reached. Other isomers weren't searched for, and may lie lower. The check that follows covers only the members that are marked as within it. On 36 measured adiabatic electron affinities of transition metals' compounds (mostly oxides and carbonyls, with only two halides), ωB97M-V is off by a mean of 0.20 eV (9.8%), which passes the limit of 12% that was set beforehand, as do its trends."], "members": [{"member": "Ti(NEt2)", "note": "The doublet of Ti(NEt2) lies too close to its quartet to be sure of its spin. In B2GP-PLYP-D3(BJ), Ti(NEt2) slid away from the electronic state that it started in.", "ωB97M-V": 0.74, "PBE0-D3(BJ)": 0.52, "r²SCAN-D4": 0.41, "B2GP-PLYP-D3(BJ)": 0.66, "CCSD(T)": 0.83}, {"member": "Ti(NEt2)2", "note": "In the reference determinant of B2GP-PLYP-D3(BJ), Ti(NEt2)2⁻ is a mixture of spins (⟨S²⟩ is 1.47, against 0.75 for a pure doublet), which makes B2GP-PLYP-D3(BJ) less sure.", "ωB97M-V": 0.34, "PBE0-D3(BJ)": 0.18, "r²SCAN-D4": 0.16, "B2GP-PLYP-D3(BJ)": 0.09}, {"member": "Ti(NEt2)4", "ωB97M-V": 0.7, "PBE0-D3(BJ)": 0.5, "r²SCAN-D4": 0.3, "B2GP-PLYP-D3(BJ)": 0.24}], "agreement": {"margin": 0.05, "all methods": {"on_each_member's_sign": {"agree": 3, "disagree": 0}, "on_each_pair's_order": {"agree": 2, "disagree": 0, "too_close_to_tell": 1}}, "PBE0-D3(BJ) against ωB97M-V": {"on_each_member's_sign": {"agree": 3, "disagree": 0}, "on_each_pair's_order": {"agree": 2, "disagree": 0, "too_close_to_tell": 1}, "mean_difference": -0.193, "mean_absolute_difference_as_percent_of_the_mean_size": 32.6, "mean_absolute_difference_in_changes_between_members_as_percent_of_their_mean_size": 15.0}, "r²SCAN-D4 against ωB97M-V": {"on_each_member's_sign": {"agree": 3, "disagree": 0}, "on_each_pair's_order": {"agree": 2, "disagree": 0, "too_close_to_tell": 1}, "mean_difference": -0.303, "mean_absolute_difference_as_percent_of_the_mean_size": 51.1, "mean_absolute_difference_in_changes_between_members_as_percent_of_their_mean_size": 55.0}, "B2GP-PLYP-D3(BJ) against ωB97M-V": {"on_each_member's_sign": {"agree": 3, "disagree": 0}, "on_each_pair's_order": {"agree": 2, "disagree": 0, "too_close_to_tell": 1}, "mean_difference": -0.263, "mean_absolute_difference_as_percent_of_the_mean_size": 44.4, "mean_absolute_difference_in_changes_between_members_as_percent_of_their_mean_size": 95.0}}}, {"quantity": "the peak of the total cross section for ionisation by electrons, in Å²", "methods_and_checks": ["The binary-encounter-Bethe (BEB) model, on PySCF's Hartree–Fock orbitals with its threshold moved to DFT's ionisation energy, or on G₀W₀'s levels from ωB97X-D3(BJ). Both have core potentials beyond Ne. On 1 measured peak cross section of a transition metal's compound, BEB on Hartree–Fock's levels is off by 0.30 Å² (2.0%), but that is too few to judge."], "members": [{"member": "Ti(NEt2)", "note": "The doublet of Ti(NEt2) lies too close to its quartet to be sure of its spin. In B2GP-PLYP-D3(BJ), Ti(NEt2) slid away from the electronic state that it started in.", "BEB on Hartree–Fock's levels": 18.3, "BEB on G₀W₀'s levels": 20.4}, {"member": "Ti(NEt2)2", "BEB on Hartree–Fock's levels": 30.1, "BEB on G₀W₀'s levels": 34.8}, {"member": "Ti(NEt2)4", "BEB on Hartree–Fock's levels": 55.5, "BEB on G₀W₀'s levels": 64.3}], "agreement": {"BEB on G₀W₀'s levels against BEB on Hartree–Fock's levels": {"on_each_member's_sign": {"agree": 3, "disagree": 0}, "on_each_pair's_order": {"agree": 3, "disagree": 0}, "mean_difference": 5.2, "mean_absolute_difference_as_percent_of_the_mean_size": 15.0, "mean_absolute_difference_in_changes_between_members_as_percent_of_their_mean_size": 18.0}}}, {"quantity": "the mean static electronic polarisability, in Å³", "methods_and_checks": ["ωB97M-V without its VV10 term, in PySCF, with all electrons in x2c-TZVPPall and diffuse functions. The polarisability is the electronic part alone, from the dipole in small static fields. The check that follows covers only the members that are marked as within it. On 16 measured polarisabilities (of hydrides, halides, three metallocenes and OsO4), ωB97M-V is off by a mean of 0.31 Å³ (3.6%), which passes the limit of 6% that was set beforehand, as do its trends."], "members": [{"member": "Ti(NEt2)", "note": "The doublet of Ti(NEt2) lies too close to its quartet to be sure of its spin. In B2GP-PLYP-D3(BJ), Ti(NEt2) slid away from the electronic state that it started in.", "ωB97M-V": 24.4}, {"member": "Ti(NEt2)2", "ωB97M-V": 26.2}, {"member": "Ti(NEt2)4", "ωB97M-V": 41.0}]}]}